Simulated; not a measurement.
{"formula": "Ga4GeSb2Te", "space_group": "I-42m", "property": "point defect", "of": {"defect": "B on Ge's site"}, "method": {"name": "r²SCAN+rVV10 supercell at one k-point, searched from several starting structures in PBEsol, corrected for its size, and set against HSE06's band edges", "program": "VASP 6.6.1, with our DFT code for the band edges and the permittivity, and pydefect 0.10.1 for the correction", "known_error": "Twenty-four acceptors' levels were 0.26 eV from measured ones on average, and mostly too deep; formation energies were 0.5 eV off for Schottky and Frenkel pairs, nearly all in halides, and a like calculation of neutral oxygen vacancies was 0.8 eV off."}, "notes": ["Charges from +1 to −1 were calculated, in a supercell of 48 atoms whose images lie 11.3 Å apart. There, at one mean-value k-point, away from Γ, VASP relaxed seven defect structures with PBEsol, and then, with r²SCAN+rVV10, the best at each charge that the defect held. A relaxation stops, often at its first step in the second functional, once it is predicted to gain under 4 meV more in the first or 8 meV in the second, and that gain is counted. One that runs out of steps may have up to 50 meV left. The size correction (after Kumagai and Oba) uses a static permittivity of 16.1 to 16.5 by axis.", "Only the nearest neighbours are listed, so longer bonds may be left out.", "The remaining notes are on the crystal's structure and ground state.", "The ground state's two gaps alone don't show whether spin–orbit coupling has inverted the bands.", "Without spin–orbit coupling, a narrow gap in r²SCAN+rVV10 of a compound of Sb, Te, Hg or Tl can be too wide as well as too narrow.", "With spin–orbit coupling a gap in r²SCAN+rVV10 is usually too narrow, unless the bands are inverted, so it needn't be nearer the real one than the gap without."], "values": {"host_band_gap_eV": 0.91, "stable_charges": [0, -1], "transition_levels": [{"charges": "0/-1", "above_valence_band_eV": 0.01, "below_conduction_band_eV": 0.9, "kind": "shallow acceptor"}], "formation_energy_with_fermi_level_at_valence_band_top_eV": {"0": 1.32, "-1": 1.33}, "formation_energy_with_fermi_level_in_mid_gap_eV": 0.88, "growth_for_these_energies": {"favours_the_defect": "most", "chemical_potentials_from_elements_at_0_K_eV": {"B": 0.0, "Ge": -0.07}, "in_equilibrium_with": ["the phases into which the crystal would decompose, in its place", "elemental Ga", "solid Ga₂GeTe from Alexandria", "solid GeB₃ (structure by analogy)", "solid GaTe from the Materials Project"]}}, "structure": {"cell": {"a": 6.022, "c": 12.047}, "sites": [["Ga", "8i", 0.228, 0.228, 0.1223], ["Ge", "2a", 0, 0, 0], ["Sb", "4d", 0, 0.5, 0.25], ["Te", "2b", 0, 0, 0.5]], "relaxed_in": "r²SCAN+rVV10", "starting_structure": "a calculated one, made by putting other elements into a structure from the Materials Project or the Crystallography Open Database and relaxing it with the learned potential PET-OMat"}, "ground_state": {"method": "r²SCAN+rVV10", "program": "our DFT code", "energy_above_hull_meV_per_atom": 5, "magnetic_order": "none"}, "notes_on_the_results": {"notes": ["Aligned by the mean electrostatic potential, HSE06's valence-band top lies 0.13 eV below r²SCAN+rVV10's, and its conduction-band bottom 0.23 eV above r²SCAN+rVV10's, whose gap is 0.55 eV with the supercell's settings. These values leave out spin–orbit coupling, which narrows the ground state's gap by 0.19 eV. Unless it is said below, a deep level stays put while those edges move, so its depth changes by that edge's shift.", "The level (0/−1) is shallow: no deeper state of its hole was found by a search that began in PBEsol, and a hydrogen-like model with a calculated band mass of 0.26 free-electron masses binds it by roughly 0.013 eV.", "At a charge of −1, it has 4 Ga at 2.10 Å, where Ge had 4 Ga at 2.44 Å.", "These energies put the crystal 5 meV per atom above its competing phases of other formulas, which is within the functional's error, so it is taken as level with them, which narrows the chemical potentials' range or fixes them."]}, "run_times": {"this_property": ["Our DFT code, r²SCAN single point, 2 runs (8 atoms): 8 s (75 k-points) and 9 s (200 k-points) on 4 vCPUs (Intel Xeon).", "Our DFT code, r²SCAN single point with band energies, 3 runs (8 atoms, 5×5×5 k-mesh): from 9 s (bands at 4 k-points) to 20 s (bands at 70 k-points) on 4 vCPUs (Intel Xeon), summing to 39 s.", "Our DFT code, HSE06 single point with band energies (8 atoms, 75 k-points, bands at 1 k-point): 53 s on 16 vCPUs (AMD EPYC).", "Our DFT code, r²SCAN DFPT Γ-point phonons, permittivity and Born charges with their ground state (8 atoms, 200 k-points, further k-points of its own for the field's response): 2.4 min on 16 vCPUs (Intel Xeon).", "pydefect, finite-size charge corrections, 6 runs: 2 to 3 s each on 4 vCPUs (AMD EPYC), summing to 14 s.", "Its runs, timed or not, include those on the perfect crystal, and any on an element, but not those behind its hull of competing phases."]}}